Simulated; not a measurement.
{"formula": "K6TeO6", "space_group": "R-3", "property": "Bader charges", "method": {"name": "r²SCAN, with Bader's analysis of the density", "program": "our DFT code", "known_error": "In our tests on over 100 crystals, our DFT code's and VASP's mean charges of an element differed by 0.01 e in the median, and by about 0.3 e at most, in perchlorates, where our DFT code's match a calculation with all the electrons."}, "notes": ["A Bader charge is not an oxidation state: in a salt it's usually smaller, and in an alloy it also counts how the atoms share the space.", "Our own script averages the atoms' charges, and gives any maximum of the density on a bond between two like atoms of a non-metal or metalloid to those atoms.", "The values leave out spin–orbit coupling.", "The remaining notes are on the crystal's structure and ground state.", "The gap in r²SCAN is typically 20 to 30% too narrow, by our tests."], "values": {"mean_charges_e": {"K": 0.81, "Te": 3.27, "O": -1.36}, "mean_basin_volumes_Å3": {"K": 19.7, "Te": 9.2, "O": 16.6}}, "structure": {"cell": {"a": 10.014, "c": 7.971}, "sites": [["K", "18f", 0.0476, 0.2601, 0.6613], ["Te", "3a", 0, 0, 0], ["O", "18f", 0.0342, 0.1756, 0.1435]], "relaxed_in": "r²SCAN", "starting_structure": "a calculated one, made by putting other elements into a structure from the Materials Project or the Crystallography Open Database and relaxing it with the learned potential PET-OMat"}, "ground_state": {"method": "r²SCAN", "program": "our DFT code", "energy_above_hull_meV_per_atom": 7, "magnetic_order": "none"}, "notes_on_the_results": {"notes": ["The remaining notes are on the crystal's structure and ground state.", "The crystal lies 7 meV per atom above another structure of this formula, one built by analogy with a form of K₄Na₂TeO₆, in space group P2_1/c."]}, "run_times": {"this_property": ["Our DFT code, r²SCAN single point with Bader charges (13 atoms, 176 k-points): 29 s on 4 vCPUs (Intel Xeon)."]}}